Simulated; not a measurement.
{"formula": "AgBSe2", "space_group": "C2/c", "property": "surface energy and band edges", "of": {"face": "(0 2 1)", "termination": "half a plane of Se, with half a plane of Se at 0.64 Å and Ag at 0.85 Å beneath it as cut"}, "method": {"name": "r²SCAN+rVV10 on a slab", "program": "dft"}, "notes": ["The cut isn't flat, but goes round some atoms.", "The cut breaks 3.9 B–Se (2.07 Å) bonds per nm², besides 15.7 Ag–Se (3.24 to 3.27 Å) and 2.0 Ag–Ag (2.85 Å) contacts, for the two new faces together.", "The slab is bare and stoichiometric. A learned potential (PET-OMat) chose its cut and starting positions, from which r²SCAN+rVV10 relaxed it.", "The remaining notes are on the crystal's structure and ground state.", "r²SCAN+rVV10 puts Cu's and Ag's filled d levels too high, so such a compound's gap is typically 0.6 to 1.1 eV too narrow, and can close."], "caution": "Some of these results are doubtful; see the notes after them.", "values": {"surface_energy_J_per_m2": null, "ionisation_energy_eV": null, "electron_affinity_eV": null}, "structure": {"cell": {"a": 8.264, "b": 8.425, "c": 5.49, "beta": 124.55}, "sites": [["Ag", "4e", 0, 0.0447, 0.25], ["B", "4e", 0, 0.492, 0.25], ["Se", "8f", 0.16, 0.3693, 0.6454]], "relaxed_in": "r²SCAN+rVV10", "starting_structure": "a calculated one from the Alexandria database", "slab": {"atoms": 32, "thickness_A": 12.3, "surface_cell": {"a": 8.26, "b": 6.26, "gamma": 80.6}}}, "ground_state": {"method": "r²SCAN+rVV10", "program": "dft", "energy_above_hull_meV_per_atom": 86, "magnetic_order": "none"}, "notes_on_the_results": {"notes": ["More than 3.5 Å below the face, neighbouring atoms move 3.1 Å against each other as the slab relaxes, so it may no longer be a piece of this crystal. So its figures are unreliable, and none is given as a value.", "The remaining notes are on the crystal's structure and ground state.", "The crystal's relaxation moved far from the starting structure.", "Another structure of this formula, one built by analogy with a form of CuBSe₂, in space group I-42d, lies 41 meV per atom below the crystal."], "on_the_method": {"known_error": "None applies, since it gives no value."}}, "run_times": {"this_property": ["The learned potential PET-OMat, first guess at the structure, which DFT may not use (8 atoms): 10 s on 4 vCPUs (AMD EPYC).", "The learned potential PET-OMat, screening and relaxations of candidate slabs, 3 runs (at most 128 atoms): from 46 s (1 face) to 4.9 min (12 faces) on 16 vCPUs (AMD EPYC), summing to 7.5 min.", "r²SCAN+rVV10 relaxation in a fixed cell, 6 runs (cell with vacuum): from 13 s (24 atoms, 9 k-points, 5 steps) to 77 s (32 atoms, 6 k-points, 19 steps) on 16 vCPUs (AMD EPYC), summing to 4.1 min.", "r²SCAN+rVV10 single point, 5 runs: from 9 s (8 atoms, 72 k-points) to 24 s (24 atoms, 12 k-points, cell with vacuum) on 4 vCPUs (AMD EPYC), summing to 68 s.", "r²SCAN+rVV10 single point, 5 runs (12 k-points, cell with vacuum): from 15 s to 34 s (both of those: 40 atoms) on 16 vCPUs (AMD EPYC), summing to 1.9 min.", "r²SCAN+rVV10 single point with band energies (40 atoms, 12 k-points, bands at 29 k-points, cell with vacuum): 45 s on 16 vCPUs (AMD EPYC).", "r²SCAN+rVV10 single point with band energies, 2 runs (8 atoms, bands at 1 k-point): 7 s (45 k-points) and 9 s (100 k-points) on 4 vCPUs (AMD EPYC).", "HSE06 single point with band energies (8 atoms, 100 k-points, bands at 5 k-points): 24 s on 16 vCPUs (AMD EPYC).", "HSE06 single point (24 atoms, 6 k-points, cell with vacuum): 39 s on 16 vCPUs (AMD EPYC).", "Together these used 4.2 vCPU-hours.", "These runs were for 5 cuts of its faces together."]}}